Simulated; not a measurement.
{"what": "the N 1s, O 1s and Zn 2p XPS lines at a defect", "defect": "N in place of O", "passivant": "H", "place": "2.2 Å into the amorphous InGaZn₄O₇ from interface 1, amorphous InGaZn₄O₇ under amorphous Al₂O₃", "stack": "amorphous Al₂O₃ on amorphous InGaZn₄O₇", "series": ["XPS lines: H beside an impurity on one O site of amorphous InGaZn₄O₇ (at O123) in a stack of amorphous Al₂O₃ on amorphous InGaZn₄O₇, by the impurity", "XPS lines: H beside N on the O site of amorphous InGaZn₄O₇ in a stack of amorphous Al₂O₃ on amorphous InGaZn₄O₇, by its depth at interface 1, amorphous InGaZn₄O₇ under amorphous Al₂O₃"], "model": "The clean cell has 273 atoms and is 11.0 × 11.0 Å in the plane. It repeats 14 Å of amorphous InGaZn₄O₇ and 11 Å of amorphous Al₂O₃, with no vacuum. The periodic stack has 14 Å of amorphous InGaZn₄O₇ and 11 Å of amorphous Al₂O₃, with two abrupt interfaces and no hydrogen. Both glasses were melted and quenched together, with walls to keep their cations from mixing, on the learned potential NEP89, and then annealed on the learned potential PET-MAD, while a restraint kept the layers from polarising along the normal. This one was chosen from 10 that r²SCAN relaxed, by their energies, gaps, built-in fields and odd coordinations. r²SCAN aged it by keeping whichever of 490 local disturbances lowered it, and relaxed its atoms and its period at a fixed area. The disorder of so small a cell leaves a built-in field of about 0.6 V/nm in the amorphous Al₂O₃, in r²SCAN. It is one model of many possible local structures.", "method": "XPS binding energies by ΔSCF in VASP 6.6.1, with plane waves to 420 eV and PAW potentials, in the screened hybrid HSE06, the meta-GGA r²SCAN and the GGA PBEsol, each self-consistent. A binding energy is the total energy with one core electron taken from one atom, less the ground state's, with the atoms held. The valence electrons relax about the hole. The hole is spherical and has no spin, and the other core electrons are frozen, so there are no multiplets, spin–orbit splittings, satellites or widths. The structures were relaxed beforehand in our DFT code's HSE06. The runs have the one k-point (¼, ¼, ¼). The electron leaves the cell, and the hole's periodic images are removed by this study's own solution of Komsa and Pasquarello's model, with the layers' calculated optical permittivities. That leaves a lone hole at its nearest interface, with the thick layer on each side going on for ever, and with any layer of under 8.5 Å between them as it is. No layer has free carriers. The defect has the lowest form that a search found near its site, from starts that were built by rule or proposed by learned potentials. It's named as it was built, and its bonds show what it became. Only a few of the added and near atoms have a hole. Most near ones were picked for a bond to an added atom or for the largest change of their potential in our DFT code, so they aren't typical. Each charge has the spin that a search for lower electronic states found in our DFT code, and keeps it with the hole. Of the charges that stayed at the defect, those given are up to three that HSE06 has lowest as the Fermi level crosses the upper half of the gap of amorphous InGaZn₄O₇, with the one at its top, and the neutral one of a bare O vacancy. None under −4 was tried, and those over +4 only for some impurities and added protons. The defect's own images are removed by that model too, with static permittivities, and its cell is lined up with the clean stack at the far atoms. The PAW files are Al_GW, Ga_d, H, In_d, N, O and Zn. VASP's warning from BRMIX comes once, as a charged cell's run starts from neutral atoms' densities, and is harmless there. Where mixing didn't settle, a run went on by direct minimisation, and any error from FEXCP is that first try's.", "known_errors": "Against measurements, this study's HSE06 values (r²SCAN's at metals) were off on average by 0.32 eV (28.4%) in 55 shifts of atoms at interfaces or defects (with the right sign in 50 of the 51 of 0.3 eV or more), 0.33 eV (12.1%) in 16 shifts between layers (with the right sign in 16 of the 16 of 0.3 eV or more) and 0.42 eV (42% of a typical shift of 1 eV) in 38 lines counted from another element's or from a metal's Fermi level. Our marks are 25% with nine right signs in ten for each of the first two groups, and 0.5 eV for the third. By those, the first misses. Without GeO₂'s values, whose miss led us to change Ge's PAW file, the first group was 0.29 eV (26.6%) off, and the first misses. 49 more measured values have no calculated one. A measured peak's assignment to a bonding is itself often inferred, and some were measured on another shell, as Ga's and Ge's 3d. Of the shifts in the first two groups, O's 12 were 0.50 eV (32.1%) off. As a test of the frozen core, HSE06's shifts between gas molecules were set against all-electron ΔSCF in PySCF: N 1s was, on average over 5 shifts, 0.07 eV (2%) off; O 1s was, on average over 15 shifts, 0.02 eV (1%) off; Zn 2p was, on average over 2 shifts, 0.07 eV (5%) too small. In r²SCAN, a cell of twice the area moved six shifts in three clean stacks by up to 0.04 eV (4% of a shift of 1 eV), and a 4 × 4 mesh of k-points by up to 0.01. A shift between two layers includes this model's interface dipole. Its error can only be judged from the band offsets, which have the functional's own error too. Over this study's defects the size checks average 0.02, 0.03 and 0.07 eV at charges 0, ±1 and ±2 (about 9, 3 and 6% of the initial-state changes), though far-reaching forms have none. At ±3 and ±4, where few have one, the correction for the defect's images averages 0.4 eV (25%). No higher charge has one, so those are the least sure. ", "notes": ["With the defect in charge +5, Zn61 lies 2.5 Å from its own site in the clean stack; 24 bonds beyond the defect's own atoms have formed or broken, so the changes include a rearrangement of the stack.", "An unpaired electron splits the lines of the atoms that it lies on, and the values are of the mean.", "No value is given where it wasn't run, as r²SCAN's hole had drawn electrons into an empty level. That is so in HSE06 for N274 in charge +5.", "No value is given where the hole pulls an empty level under the filled ones, and draws electrons into it, which sudden photoemission need not do. That is so in r²SCAN and PBEsol for N274 in charge +5."], "conventions": "A shift is positive where the binding energy is higher, and counts from a layer's mean line in the clean stack: O 1s and Zn 2p from that of the amorphous InGaZn₄O₇ and O 1s from that of the amorphous Al₂O₃. A mean line is that of the layer's regular inner atoms, with their mean initial state and the mean screening of up to three of them. A shift's initial-state part is that of the core's Kohn–Sham level in the ground state, and its final-state part is the rest, which comes from how the hole is screened. Where both layers have an element, each atom's shift counts from the layer in which it lies. No shift between the two layers is given, since this model's interface dipole is probably far from a real stack's. Each binding energy is calculated as a difference from the same line in a gas, and put on an absolute scale by the measured N 1s at 405.56 eV in NH₃ (as given in Huang, J. Chem. Theory Comput., 20, 7990, 2024), O 1s at 539.9 eV in H₂O (as given in Huang, J. Chem. Theory Comput., 20, 7990, 2024) and Zn 2p₃/₂ at 1029.1 eV in Zn (as given in J. Chem. Phys., 68, 696, 1978). A shift uses no measured value. The valence edge of amorphous InGaZn₄O₇ is its bulk's, at the layer's middle in the clean stack, in each functional's own bands, and a crystal's includes spin–orbit coupling. Its distance from this cell's last filled level is our DFT code's, with r²SCAN's for PBEsol. A measurement from the Fermi level is higher by that level's height over the edge. An IAO charge is an atom's charge in our DFT code's intrinsic atomic orbitals, in HSE06, without the hole. Atoms keep their numbers in the clean stack. A depth counts from the plane that divides two layers, which an interface's own atoms can lie on either side of. Interface 1 is amorphous InGaZn₄O₇ under amorphous Al₂O₃. Interface 2 is amorphous InGaZn₄O₇ over amorphous Al₂O₃. Added atoms follow the last. A change is an atom's binding energy with the defect, less its own in the clean stack. Places in Å count from the defect's centre, with z across the layers. In the model of the images the defect is three Gaussian charges of either sign, at that centre and 4 Å above and below it, which add up to its own and are fitted to the far atoms' levels.", "mean_lines_of_the_clean_stack": [{"line": "Zn 2p", "layer": "amorphous InGaZn₄O₇", "inner_atoms": 23, "of_which_a_hole_counts_in_the_mean": 3, "shift_eV": "the zero", "Zn 2p₃/₂ binding energy from the valence edge of amorphous InGaZn₄O₇, eV": {"HSE06": 1019.21, "r²SCAN": 1019.88, "PBEsol": 1019.96}, "standard_deviation_of_their_initial_state_shifts_in_PBEsol_eV": 0.23, "slope_of_the_layer's_initial_state_shifts_along_z_in_PBEsol_eV_per_nm": -0.35, "part of the line that is screening by the other layers, in the continuum model, eV": 0.03}, {"line": "O 1s", "layer": "amorphous InGaZn₄O₇", "inner_atoms": 42, "of_which_a_hole_counts_in_the_mean": 3, "shift_eV": "the zero", "O 1s binding energy from the valence edge of amorphous InGaZn₄O₇, eV": {"HSE06": 527.95, "r²SCAN": 528.76, "PBEsol": 529.07}, "standard_deviation_of_their_initial_state_shifts_in_PBEsol_eV": 0.35, "slope_of_the_layer's_initial_state_shifts_along_z_in_PBEsol_eV_per_nm": -0.35, "part of the line that is screening by the other layers, in the continuum model, eV": 0.03}, {"line": "O 1s", "layer": "amorphous Al₂O₃", "inner_atoms": 34, "of_which_a_hole_counts_in_the_mean": 3, "shift_eV": "the zero", "standard_deviation_of_their_initial_state_shifts_in_PBEsol_eV": 0.35, "slope_of_the_layer's_initial_state_shifts_along_z_in_PBEsol_eV_per_nm": 0.39, "part of the line that is screening by the other layers, in the continuum model, eV": -0.05}], "the_same_atoms_in_the_clean_stack": [{"atom": "O239", "place": "at interface 1", "bonds_angstrom": {"Al166": 1.811, "Al180": 1.919, "Zn61": 2.02, "Zn62": 2.171}, "iao_charge": -1.07, "O 1s shift, eV": {"HSE06": -0.1, "PBEsol": -0.09}, "parts_of_PBEsol's_shift_eV": {"initial_state": 0.52, "final_state": -0.61}}, {"atom": "Zn61", "place": "1.1 Å into the amorphous InGaZn₄O₇ from interface 1", "bonds_angstrom": {"O245": 1.972, "O122": 2.002, "O123": 2.009, "O239": 2.02}, "iao_charge": 1.51, "Zn 2p shift, eV": {"HSE06": -0.02, "r²SCAN": -0.01, "PBEsol": 0.04}, "parts_of_PBEsol's_shift_eV": {"initial_state": -0.21, "final_state": 0.25}}], "with_the_defect": [{"charge": "+5", "net_spin_moment_mu_B": 1, "hirshfeld_spins_in_dft's_HSE06": {"O245": 0.2, "N274": 0.57}, "place": "1.1 Å into the amorphous InGaZn₄O₇ from interface 1", "new_bonds_angstrom": {"Zn28–O111": 1.88, "Zn40–O136": 2.2, "Zn49–O112": 2.07, "Zn52–O122": 2.08, "Zn53–N274": 2.04, "Zn61–O228": 1.99, "Zn61–O257": 1.98, "Zn62–O258": 2.23, "O104–Al146": 1.93, "O122–N274": 1.34, "O137–Al163": 1.93, "Al163–O203": 2.01, "Al176–O236": 2.21, "O239–H275": 0.97, "O245–N274": 1.33}, "broken_bonds_angstrom": {"Ga9–O104": 3.02, "In22–O122": 3.85, "Zn23–O122": 4.45, "Zn34–O203": 2.31, "Zn40–O111": 3.53, "Zn41–O88": 2.32, "Zn49–O111": 4.3, "Zn61–O122": 3.35, "Zn62–O239": 3.32, "Zn64–O112": 2.36, "O101–Al149": 2.86, "Al149–O257": 3.5, "Al163–O245": 4.21}, "atoms_with_a_hole": [{"atom": "N274", "which": "added", "place": "1.6 Å into the amorphous InGaZn₄O₇ from interface 1", "bonds_angstrom": {"O245": 1.328, "O122": 1.343, "Zn53": 2.035}, "bond_angles_degrees": [114, 121, 123], "iao_charge": -0.02}, {"atom": "O239", "which": "bonded to the added H", "place": "0.4 Å into the amorphous Al₂O₃ from interface 1", "bonds_angstrom": {"H275": 0.974, "Al166": 1.903, "Al180": 1.923, "Zn61": 2.216}, "iao_charge": -0.84, "O 1s shift, eV": {"HSE06": 2.79, "r²SCAN": 2.69, "PBEsol": 2.55}, "parts_of_PBEsol's_shift_eV": {"initial_state": 2.5, "final_state": 0.05}, "change_eV": {"HSE06": 2.89, "r²SCAN": 2.82, "PBEsol": 2.64}, "parts_of_PBEsol's_change_eV": {"initial_state": 1.98, "final_state": 0.66}}, {"atom": "Zn61", "which": "2.5 Å from the defect's centre", "place": "1.2 Å into the amorphous Al₂O₃ from interface 1", "bonds_angstrom": {"O257": 1.977, "O228": 1.993, "O245": 2.043, "O239": 2.216}, "iao_charge": 1.54, "Zn 2p shift, eV": {"HSE06": 2.21, "r²SCAN": 2.18, "PBEsol": 2.08}, "parts_of_PBEsol's_shift_eV": {"initial_state": 1.74, "final_state": 0.34}, "change_eV": {"HSE06": 2.23, "r²SCAN": 2.19, "PBEsol": 2.04}, "parts_of_PBEsol's_change_eV": {"initial_state": 1.95, "final_state": 0.09}}], "near_atoms_angstrom": {"O122": [0.36, -0.25, -0.74], "N274": [-0.84, -0.82, -0.56], "H275": [0.84, 0.82, 0.56], "O245": [-1.55, -0.31, 0.43], "O239": [1.03, 0.95, 1.51], "Zn52": [1.79, -1.62, -0.1], "Zn61": [-0.96, 0.33, 2.28], "Zn28": [0.72, 0.54, -2.71], "Zn53": [-1.64, -2.03, -1.99], "O118": [3.18, -0.6, 0.73], "O116": [-0.5, 3.08, 1.3], "Al166": [2.7, 0.33, 2.18], "Al146": [-3.18, -1.52, 0.92], "Al180": [0.87, 2.66, 2.36], "O255": [-1.93, -2.86, 1.25], "O91": [-2.32, 0.36, -2.95], "O78": [-3.38, -1.56, -0.97], "Zn62": [3.35, 2.8, 0.01], "O114": [2.48, 3.17, 1.7]}, "PBEsol's initial-state changes of the near atoms' lines, with no hole, eV": {"O122 1s": 3.26, "O245 1s": 3.42, "O239 1s": 1.98, "Zn52 2p": 1.35, "Zn61 2p": 1.95, "Zn28 2p": 1.13, "Zn53 2p": 1.23, "O118 1s": 0.93, "O116 1s": 0.31, "Al166 2p": 1.22, "Al146 2p": 1.14, "Al180 2p": 0.95, "O255 1s": 1.16, "O91 1s": 0.95, "O78 1s": 0.71, "Zn62 2p": 1.08, "O114 1s": 1.33}}, {"charge": "0", "net_spin_moment_mu_B": 0, "Fermi levels at which our DFT code's HSE06 has it lowest of the charges that stayed at the defect, in eV over the valence edge of amorphous InGaZn₄O₇ where that layer comes nearest, in a gap of 2.47 eV": [1.21, 2.47], "place": "1.7 Å into the amorphous InGaZn₄O₇ from interface 1", "new_bonds_angstrom": {"Zn28–N274": 2.03, "Zn52–N274": 1.94, "Zn53–N274": 1.99, "N274–H275": 1.02}, "atoms_with_a_hole": [{"atom": "N274", "which": "added", "place": "2.0 Å into the amorphous InGaZn₄O₇ from interface 1", "bonds_angstrom": {"H275": 1.019, "Zn52": 1.936, "Zn53": 1.988, "Zn28": 2.026}, "iao_charge": -1.54, "N 1s binding energy from the valence edge of amorphous InGaZn₄O₇, eV": {"HSE06": 394.91, "r²SCAN": 395.68, "PBEsol": 396.09}}, {"atom": "O239", "which": "3.4 Å from the defect's centre", "place": "at interface 1", "bonds_angstrom": {"Al166": 1.81, "Al180": 1.917, "Zn61": 1.977, "Zn62": 2.167}, "iao_charge": -1.07, "O 1s shift, eV": {"HSE06": 0.0, "r²SCAN": -0.05, "PBEsol": 0.0}, "parts_of_PBEsol's_shift_eV": {"initial_state": 0.59, "final_state": -0.59}, "change_eV": {"HSE06": 0.09, "r²SCAN": 0.09, "PBEsol": 0.09}, "parts_of_PBEsol's_change_eV": {"initial_state": 0.07, "final_state": 0.02}}, {"atom": "Zn61", "which": "2.0 Å from the defect's centre", "place": "1.1 Å into the amorphous InGaZn₄O₇ from interface 1", "bonds_angstrom": {"O122": 1.948, "O239": 1.977, "O245": 2.074}, "bond_angles_degrees": [118, 119, 120], "iao_charge": 1.51, "Zn 2p shift, eV": {"HSE06": 0.24, "r²SCAN": 0.25, "PBEsol": 0.29}, "parts_of_PBEsol's_shift_eV": {"final_state": 0.15}, "change_eV": {"HSE06": 0.26, "r²SCAN": 0.26, "PBEsol": 0.25}, "parts_of_PBEsol's_change_eV": {"initial_state": 0.35, "final_state": -0.1}}], "near_atoms_angstrom": {"N274": [0.35, -0.06, -0.37], "H275": [-0.35, 0.06, 0.37], "Zn53": [-1.05, -1.11, -1.32], "Zn61": [0.31, 1.94, 0.55], "Zn52": [1.93, -0.87, 0.4], "Zn28": [0.91, -1.95], "O245": [-1.48, 1.38, 1.45], "O78": [-2.82, -0.4, -0.38], "Al146": [-2.52, -0.07, 1.61], "O122": [0.23, 2.75, -1.22], "O255": [-1.78, -1.71, 1.81], "O259": [2.08, -2.28, -1.06], "O143": [-0.85, -3.02, -1.0], "O215": [1.69, -2.11, 1.95], "Zn34": [-0.2, -2.9, 1.7], "O239": [1.89, 2.24, 1.7], "O228": [-0.17, -0.45, 3.6], "O219": [2.96, 0.94, -1.98], "O118": [3.49, 0.08, 1.2]}, "PBEsol's initial-state changes of the near atoms' lines, with no hole, eV": {"Zn53 2p": 0.08, "Zn61 2p": 0.35, "Zn52 2p": -0.02, "O245 1s": 0.04, "O78 1s": -0.11, "Al146 2p": 0.05, "O122 1s": 0.05, "O255 1s": 0.01, "O259 1s": -0.08, "O143 1s": -0.09, "O215 1s": -0.08, "Zn34 2p": 0.02, "O239 1s": 0.07, "O228 1s": 0.0, "O219 1s": -0.01, "O118 1s": -0.03}}], "agreement_of_the_functionals_on_the_changes": {"margin": 0.1, "all methods": {"on_each_atom's_sign": {"agree": 3, "disagree": 0, "too_close_to_tell": 1}, "on_each_pair's_order": {"agree": 6, "disagree": 0}}, "r²SCAN against HSE06": {"on_each_atom's_sign": {"agree": 3, "disagree": 0, "too_close_to_tell": 1}, "on_each_pair's_order": {"agree": 6, "disagree": 0}, "mean_difference": -0.0275, "mean_absolute_difference_as_percent_of_the_mean_size": 2.0, "mean_absolute_difference_in_changes_between_atoms_as_percent_of_their_mean_size": 2.4}, "PBEsol against HSE06": {"on_each_atom's_sign": {"agree": 3, "disagree": 0, "too_close_to_tell": 1}, "on_each_pair's_order": {"agree": 6, "disagree": 0}, "mean_difference": -0.112, "mean_absolute_difference_as_percent_of_the_mean_size": 8.2, "mean_absolute_difference_in_changes_between_atoms_as_percent_of_their_mean_size": 9.0}}, "median minutes for one hole on 32 CPUs, with each functional starting from the last one's orbitals": {"PBEsol": 7.2, "r²SCAN": 5.8, "HSE06": 56.4}, "run_times": ["single points of the ground state in VASP, in PBEsol, then r²SCAN, then HSE06, 3 runs (273 to 274 atoms): 5,150 to 6,276 s each on 32 vCPUs (AMD EPYC).", "single points with a core hole in VASP, in PBEsol, then r²SCAN, then HSE06, 16 runs (273 to 274 atoms): 2,817 to 10,407 s each on 32 vCPUs (AMD EPYC, Intel Xeon).", "single points with a core hole in VASP, in PBEsol, then r²SCAN (274 atoms): 2,251 s on 32 vCPUs (AMD EPYC)."]}